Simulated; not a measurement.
{"formula": "Y6BTe5", "space_group": "C2/m", "property": "optical response and colour of a metal", "method": {"name": "r²SCAN+rVV10", "program": "dft", "known_error": "In our tests on 21 metals, its reflectance near 633 nm missed the measured one by 4 percentage points in the median, but by 19 to 28 in copper, TiN and AuAl₂, and in an earlier test by 38 in VN."}, "notes": ["The spectrum is that of independent particles, without local fields or spin–orbit coupling. The free electrons' damping isn't calculated, but taken as 0.1 eV. The transitions between bands are smeared by 0.1 eV, and their lifetimes, which would smooth peaks and dips, are left out.", "A reflectance is a flat surface's at normal incidence, and the colour is that of its mirror reflection in daylight. They and ε are means over polarisations. The film is free-standing and has that mean ε, and the sunlight is AM1.5G. The sphere is far smaller than the wavelength, and a value for a range is a mean over photon energy. The dip is the lowest clear local minimum from 390 to 750 nm, and its place is only rough.", "The lowest plasmon is taken as the first energy at which ε₁ rises through zero with an ε₂ under 2, or under 5 if that zero is sharp. The strongest peak of energy loss can lie far higher. Over 8 eV ε₁ often grazes zero, so the plasmon can be many eV wide, and another zero could have counted. Its energy hasn't been tested against measurement."], "values": {"unscreened_plasma_energy_of_free_electrons_eV": 3.29, "least_unscreened_plasma_energy_over_polarisations_eV": 3.21, "polarisation_of_plasmon_and_onset": "none, as they are those of the mean ε", "lowest_plasmon_eV": 15.76, "interband_onset_eV": null, "reflectance_percent": {"450 nm": 27, "550 nm": 23, "633 nm": 28, "650 nm": 29}, "permittivity_at_633_nm": {"ε1": 4.6, "ε2": 6.5}, "dip_in_reflectance": {"wavelength_nm": 540, "reflectance_percent": 23}, "interband_ε2": {"0.5 eV": 10, "0.75 eV": 3.5, "1 eV": 4.1, "1.25 eV": 4.9, "1.5 eV": 4.0, "2 eV": 6.2, "3 eV": 6.0, "5 eV": 9.5}, "colour_CIELAB": {"L*": 56, "a*": 8, "b*": -4, "C*": 8}, "sunlight_absorbed_by_an_opaque_piece_percent": 66, "daylight_through_a_10_nm_film_percent": 60, "width_of_hyperbolic_range_eV": 0.0, "absorption_of_a_small_sphere_in_water_um2_per_um3": {"400 to 700 nm": 11, "700 to 1350 nm": 12}, "mean_interband_ε2_from_800_to_2500_nm": 4.7}, "structure": {"cell": {"a": 7.445, "b": 12.795, "c": 7.373, "beta": 109.41}, "sites": [["Y", "4i", 0.2099, 0, 0.7722], ["Y", "8j", 0.2158, 0.1445, 0.2176], ["B", "2a", 0, 0, 0], ["Te", "2d", 0, 0.5, 0.5], ["Te", "4g", 0, 0.336, 0], ["Te", "4h", 0, 0.1795, 0.5]], "relaxed_in": "r²SCAN+rVV10", "starting_structure": "a guess, made by putting other elements into another crystal's structure, and relaxing or resizing it with learned potentials"}, "ground_state": {"method": "r²SCAN+rVV10", "program": "dft", "energy_above_hull_meV_per_atom": 0, "magnetic_order": "none"}, "notes_on_the_results": {"notes": ["The free electrons' plasma energy is 3.29 eV (3.4 along b, 3.3 nearly perpendicular to the bc plane and 3.2 at 3° from c). The mean ε₁ first rises through zero at 1.02 eV, but with an ε₂ of 5.5 that is too damped to count as a plasmon. The lowest zero that is sharp, or has little loss, is the plasmon at 15.76 eV.", "Up to 8 eV, the mean ε₂ of the transitions between bands has local peaks of 6.0 at 1.2 eV, 6.6 at 1.8 eV and 11 at 4.2 eV. It is already over 1 at 0.3 eV, the lowest energy that is looked at, so no onset is given. A clear window, in which it stays under 1 just above the plasmon, is looked for only where the plasmon lies under 5 eV.", "Between 0.5 and 5 eV, a small sphere of it in water absorbs with its most prominent peak at 0.94 eV, where its cross-section for each volume is 24 μm² per μm³ and ε is −4.0 + 2.9i for the polarisation that absorbs most. By 5 eV that cross-section has risen further, to 37. The sphere's plasmon needs ε₁ near −3.5 and a small ε₂.", "From 0.95 eV to 1.27 eV, ε₁ is negative for one polarisation and positive for another, and that is the widest of several such stretches. But to count as hyperbolic it has to be larger in size than ε₂ in both, and no such range is 0.05 eV wide. Within that stretch it comes nearest at 1.16 eV, where ε is −1.6 + 7.5i at 7° from a and 2.3 + 5.9i nearly perpendicular to the ab plane."]}, "run_times": {"this_property": ["r²SCAN+rVV10 single point with independent-particle optics (12 atoms, 192 k-points, 197 bands, k·p interpolation between the k-points): 78 s on 16 vCPUs (AMD EPYC)."]}}